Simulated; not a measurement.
{"formula": "TiGeO4", "space_group": "I-4m2", "property": "barrier to an ion's migration", "of": {"ion": "Ti", "charge": 4, "mechanism": "interstitial", "path": "the easiest"}, "method": {"name": "HSE06 in a supercell, on paths from nudged elastic bands in the learned potential PET-MAD", "program": "The DFT code, with UPET 0.3.1 and ASE 3.30 for the paths", "known_error": "In our tests on 21 barriers of charged defects in insulators, nearly all of them vacancies, HSE06 missed the measured one by 0.16 eV on average and was too low in 17, where r²SCAN missed by 0.13 eV; none of those had a charge of over 2, for which supercells err more."}, "notes": ["The barrier is the least energy, above the lowest form of one isolated interstitial, at which the hops that were found join into an endless path. The energy to make the interstitial, its binding to other defects, and zero-point motion are left out.", "The potential's own figures and the hops' lengths come from structures that the learned potential PET-MAD relaxed and DFT didn't. The potential was trained on r²SCAN, and has no notion of charge.", "HSE06 samples the supercell's whole zone with one special k-point.", "Within one search, any second potential only recalculates the energies, with no atom moved, and its figures aren't given here.", "The search follows a limited number of forms and hops, and can miss a lower path.", "Fixed settings of the search for hops, unless a run says otherwise: BFGS relaxes the defect's forms to 0.015 eV/Å or for 150 steps, whichever comes first. Each hop is first relaxed halfway along, in up to 5 of the roomiest ways past the atoms in between. Only hops that may bear on a barrier, and a few more, get a band, by one of those ways. Another way gets one only if its middle lies below that band's top, so a lower way can be missed. A band starts with 5 to 9 images between its ends, and has springs of 1 eV/Å² and the improved tangent. FIRE moves it to 0.3 eV/Å or for 25 steps, and then, with its top image climbing and looser limits for the others, to 0.04 eV/Å or for 80 steps. A band that passes a resting place is split there. A top image that hasn't settled is then moved on its own, by BFGS. A hop is given up if its ends relax to other places, if over 0.12 eV/Å is left on its top image, or if an atom jumps over 2.2 Å between images. In a larger cell BFGS relaxes each form and saddle to 0.01 eV/Å or for 110 steps, with a saddle kept from moving along its unstable mode, or along its band if none is found. It counts as lost there if its fastest atom's distance to one of its 4 nearest neighbours changes by over 0.3 Å. Any band still running 120 minutes into the search is stopped, and so is any relaxation at 180 minutes.", "Fixed settings of the denser bands in PET-MAD: up to 12 hops that still have no saddle, and may decide the easiest path or the barrier that was asked for, get such bands from two starts, and keep the lower. Those have 7 to 35 images between their ends, whatever number the run has set, and springs of 5 eV/Å². FIRE moves them whole for up to 250 steps, and only then do their top images climb, by BFGS. They are given up 220 minutes into the search, and in this potential the search's other two limits on time are 180 minutes longer than usual.", "Fixed settings of DFT's correction of a hop: it takes up to 10 quasi-Newton steps, which start from the potential's force constants and move no atom over 0.2 Å. They end once the next is predicted to change the energy by under 0.02 eV, or 0.06 after the last that is allowed, and that change is added. A saddle whose first forces reach 0.15 eV/Å (rms) is also tested by a step off it, if any step is left. HSE06 takes its own such steps after the semilocal functional's, from that one's geometry and force constants wherever it has settled the cell.", "The remaining notes are on the crystal's structure and ground state.", "The gap in r²SCAN is typically 20 to 30% too narrow, by our tests."], "caution": "Some of these results are doubtful; see the notes after them.", "values": {"barrier_eV": 2.05, "path_crosses_the_crystal": "in the ab plane", "hops_calculated_in_DFT": [{"between": "form A and form B", "length_Å": 2.42, "direction": "in the bc plane", "saddle_above_the_lowest_form_eV": 2.05}], "energy_above_the_lowest_form_eV": {"form A": 0.0, "form B": 1.27}, "neighbours_of_the_moving_ion": {"at_the_limiting_saddle": "5 O at 1.81 to 2.10 Å, 1 more O at 2.13 Å and 2 Ge at 2.60 Å", "nearest_other_atom_there": "Ti at 2.68 Å", "nearest_O_there_had_they_not_moved": "1.82 to 2.38 Å"}, "by_the_learned_potential_alone": {"barrier_without_size_correction_eV": null, "energies_along_the_limiting_hop_without_size_correction_eV": [0.0, 0.25, 0.51, 0.78, 1.0, 0.48, 0.26], "limiting_hop_bows_by_Å": 0.2}}, "structure": {"cell": {"a": 3.702, "c": 9.611}, "sites": [["Ti", "2a", 0, 0, 0], ["Ge", "2c", 0, 0.5, 0.25], ["O", "4e", 0, 0, 0.2089], ["O", "4f", 0, 0.5, 0.0539]], "relaxed_in": "r²SCAN", "starting_structure": "a calculated one from the Alexandria database"}, "ground_state": {"method": "r²SCAN", "program": "dft", "energy_above_hull_meV_per_atom": 57, "magnetic_order": "none"}, "notes_on_the_results": {"notes": ["The supercell has 54 atoms and repeats every 9.2 Å, with the crystal's lattice held. The interstitial is made by adding Ti⁴⁺, against a uniform background charge, so no polaron goes with it. A real interstitial may take a lower charge than that. The lattice is r²SCAN's, and HSE06's own could give another barrier. The potential has no notion of charge, so its own energies may be those of another charge.", "As the potential relaxes it in this supercell, without DFT, the interstitial can rest in several forms. Form A is at (0.50, 0.00, 0.32), with 5 O at 1.91 to 2.00 Å, 4 Ge at 2.87 Å and 2 Ti at 2.59 Å. Form B, which is 0.26 eV higher, is at (0.00, 0.00, 0.50), with 5 O at 1.87 to 2.06 Å, 1 more O at 2.66 Å and 4 Ti at 2.72 Å.", "The barrier isn't corrected for the strain between the defect and its periodic copies, which is often worth 0.1 eV. The potential's correction, from a cell of 324 atoms (15.7 Å), wasn't applied, since the potential misses HSE06's energy for a form or saddle here by over 0.2 eV. With the larger cell's energies, the potential's own barrier would go from 1.00 to 1.71 eV. No elastic band was run there, and its forms and saddles were only relaxed again, so one of them may have turned into another.", "For comparison, r²SCAN by the DFT code puts the limiting saddle 1.90 eV above the same form of the interstitial, in the same supercell, where HSE06 has 2.05.", "On the interstitial as r²SCAN had relaxed it, HSE06 found forces of 0.18 eV/Å (rms), and took 1 step, which moved atoms by up to 0.04 Å. On the saddle as r²SCAN had relaxed it, HSE06 found forces of 0.17 eV/Å (rms), and took 4 steps, which moved atoms by up to 0.07 Å.", "Of 2 candidate hops, the potential has a finished band for each. With no correction for the cell's size, it has the limiting hop's top at 1.00 eV. The lowest hop that this calculation left to the potential is one from form A to form A, of 1.44 Å along c, with its top at 1.05 eV.", "The potential's own barrier has no value, since the interstitial's forms shift against each other by 0.63 eV between supercells of 54 and 324 atoms. Taken as they stand, its energies give 1.00 eV in this supercell."]}, "run_times": {"this_property": ["HSE06 single point, 11 runs: from 3 s (6 atoms, 75 k-points) to 33 s (55 atoms, 1 k-point, charged cell) on 16 vCPUs, summing to 3.9 min.", "r²SCAN single point, 21 runs: from 5 s (6 atoms, 75 k-points) to 29 s (55 atoms, 1 k-point, charged cell) on 4 vCPUs (Intel Xeon), summing to 5.5 min.", "The learned potential PET-MAD, relaxations and nudged elastic bands for an interstitial's hops, then single points of the smaller cell in PET-OMat (55 atoms, at least 2 paths, minima and saddles relaxed again with 325 atoms): 7.0 min on 16 vCPUs (AMD EPYC).", "The learned potential PET-MAD, finite-difference Hessian to precondition DFT's steps, 3 runs (55 atoms): 39 to 40 s each on 4 vCPUs (AMD EPYC), summing to 2.0 min.", "Together these used 3.4 vCPU-hours."]}}